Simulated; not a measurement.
{"series": "Ions by the loss of X from Si(OiPr)X2, in the gas", "what_changes": "the ligand X", "about": "These values are gathered from the members' own records, and the series may have further members that aren't given here. A pair of members is compared in the methods that have both. The methods disagree on it if two put it in opposite orders, each by more than any stated margin, and it's otherwise too close to tell if one is within that margin. Signs are counted likewise. A percentage is null where the mean size is within the margin. Agreement between methods doesn't show that they're right.", "quantities": [{"quantity": "the threshold at 0 K of dissociative attachment, with the electron on what is lost, in eV", "methods_and_checks": ["A threshold is the least energy that an electron has to bring for the parts at rest, with no barrier or resonance calculated, and a negative one means that the step gives out energy. Single points in PySCF, in a triple-zeta basis with diffuse functions (quadruple zeta for CCSD(T)), on ωB97X-D3(BJ) structures, with a shared spin–orbit shift and, unless the value is vertical, zero-point energy. A member may never have been made. Each ion has the lowest form that any start reached. Other isomers weren't searched for, and may lie lower. Thresholds of attachment aren't checked against measurements."], "members": [{"member": "e⁻ + SiH2(OiPr) → SiH(OiPr) + H⁻ (X = H)", "ωB97M-V": 1.4, "PBE0-D3(BJ)": 1.79, "r²SCAN-D4": 1.86, "B2GP-PLYP-D3(BJ)": 1.79, "CCSD(T)": 1.55}, {"member": "e⁻ + SiMe2(OiPr) → SiMe(OiPr) + CH3⁻ (X = Me)", "ωB97M-V": 2.02, "PBE0-D3(BJ)": 2.39, "r²SCAN-D4": 2.41, "B2GP-PLYP-D3(BJ)": 2.22, "CCSD(T)": 2.09}, {"member": "e⁻ + SiF2(OiPr) → SiF(OiPr) + F⁻ (X = F)", "ωB97M-V": 0.96, "PBE0-D3(BJ)": 1.29, "r²SCAN-D4": 1.48, "B2GP-PLYP-D3(BJ)": 1.15, "CCSD(T)": 1.15}, {"member": "e⁻ + SiCl2(OiPr) → SiCl(OiPr) + Cl⁻ (X = Cl)", "ωB97M-V": -1.02, "PBE0-D3(BJ)": -0.66, "r²SCAN-D4": -0.56, "B2GP-PLYP-D3(BJ)": -0.82, "CCSD(T)": -0.88}, {"member": "e⁻ + Si(NMe2)2(OiPr) → Si(NMe2)(OiPr) + NMe2⁻ (X = NMe2, dimethylamido)", "ωB97M-V": 1.27, "PBE0-D3(BJ)": 1.51, "r²SCAN-D4": 1.51, "B2GP-PLYP-D3(BJ)": 1.43}, {"member": "e⁻ + Si(OMe)2(OiPr) → Si(OMe)(OiPr) + OCH3⁻ (X = OMe, methoxo)", "ωB97M-V": 1.15, "PBE0-D3(BJ)": 1.39, "r²SCAN-D4": 1.5, "B2GP-PLYP-D3(BJ)": 1.36, "CCSD(T)": 1.3}], "agreement": {"margin": 0.05, "all methods": {"on_each_member's_sign": {"agree": 6, "disagree": 0}, "on_each_pair's_order": {"agree": 12, "disagree": 0, "too_close_to_tell": 3}}, "PBE0-D3(BJ) against ωB97M-V": {"on_each_member's_sign": {"agree": 6, "disagree": 0}, "on_each_pair's_order": {"agree": 15, "disagree": 0}, "mean_difference": 0.322, "mean_absolute_difference_as_percent_of_the_mean_size": 24.7, "mean_absolute_difference_in_changes_between_members_as_percent_of_their_mean_size": 7.0}, "r²SCAN-D4 against ωB97M-V": {"on_each_member's_sign": {"agree": 6, "disagree": 0}, "on_each_pair's_order": {"agree": 12, "disagree": 0, "too_close_to_tell": 3}, "mean_difference": 0.403, "mean_absolute_difference_as_percent_of_the_mean_size": 30.9, "mean_absolute_difference_in_changes_between_members_as_percent_of_their_mean_size": 10.8}, "B2GP-PLYP-D3(BJ) against ωB97M-V": {"on_each_member's_sign": {"agree": 6, "disagree": 0}, "on_each_pair's_order": {"agree": 15, "disagree": 0}, "mean_difference": 0.225, "mean_absolute_difference_as_percent_of_the_mean_size": 17.3, "mean_absolute_difference_in_changes_between_members_as_percent_of_their_mean_size": 7.3}, "CCSD(T) against ωB97M-V": {"on_each_member's_sign": {"agree": 5, "disagree": 0}, "on_each_pair's_order": {"agree": 10, "disagree": 0}, "mean_difference": 0.14, "mean_absolute_difference_as_percent_of_the_mean_size": 10.7, "mean_absolute_difference_in_changes_between_members_as_percent_of_their_mean_size": 3.8}}}, {"quantity": "the threshold at 0 K of dissociative ionisation, in eV", "methods_and_checks": ["A threshold is the least energy that an electron has to bring for the parts at rest, with no barrier or resonance calculated, and a negative one means that the step gives out energy. Single points in PySCF, in a triple-zeta basis with diffuse functions (quadruple zeta for CCSD(T)), on ωB97X-D3(BJ) structures, with a shared spin–orbit shift and, unless the value is vertical, zero-point energy. A member may never have been made. Each ion has the lowest form that any start reached. Other isomers weren't searched for, and may lie lower. The check that follows covers only the members that are marked as within it. On 16 measured thresholds of dissociative ionisation (of halomethanes, three hydrides and three carbonyls), ωB97M-V is off by a mean of 0.25 eV (2.1%), which passes the limit of 3% that was set beforehand, as do its trends."], "members": [{"member": "e⁻ + SiH2(OiPr) → SiH(OiPr)⁺ + H + 2 e⁻ (X = H)", "ωB97M-V": 10.37, "PBE0-D3(BJ)": 10.42, "r²SCAN-D4": 10.45, "B2GP-PLYP-D3(BJ)": 10.36, "CCSD(T)": 10.53}, {"member": "e⁻ + SiMe2(OiPr) → SiMe(OiPr)⁺ + CH3 + 2 e⁻ (X = Me)", "ωB97M-V": 9.82, "PBE0-D3(BJ)": 9.88, "r²SCAN-D4": 9.73, "B2GP-PLYP-D3(BJ)": 9.79, "CCSD(T)": 9.96}, {"member": "e⁻ + SiF2(OiPr) → SiF(OiPr)⁺ + F + 2 e⁻ (X = F)", "ωB97M-V": 13.56, "PBE0-D3(BJ)": 13.56, "r²SCAN-D4": 13.65, "B2GP-PLYP-D3(BJ)": 13.61, "CCSD(T)": 13.76}, {"member": "e⁻ + SiCl2(OiPr) → SiCl(OiPr)⁺ + Cl + 2 e⁻ (X = Cl)", "ωB97M-V": 11.49, "PBE0-D3(BJ)": 11.58, "r²SCAN-D4": 11.58, "B2GP-PLYP-D3(BJ)": 11.47, "CCSD(T)": 11.57}, {"member": "e⁻ + Si(NMe2)2(OiPr) → Si(NMe2)(OiPr)⁺ + NMe2 + 2 e⁻ (X = NMe2, dimethylamido)", "ωB97M-V": 9.67, "PBE0-D3(BJ)": 9.62, "r²SCAN-D4": 9.5, "B2GP-PLYP-D3(BJ)": 9.65}, {"member": "e⁻ + Si(OMe)2(OiPr) → Si(OMe)(OiPr)⁺ + OCH3 + 2 e⁻ (X = OMe, methoxo)", "ωB97M-V": 11.01, "PBE0-D3(BJ)": 10.96, "r²SCAN-D4": 10.93, "B2GP-PLYP-D3(BJ)": 11.08, "CCSD(T)": 11.25}], "agreement": {"margin": 0.05, "all methods": {"on_each_member's_sign": {"agree": 6, "disagree": 0}, "on_each_pair's_order": {"agree": 15, "disagree": 0}}, "PBE0-D3(BJ) against ωB97M-V": {"on_each_member's_sign": {"agree": 6, "disagree": 0}, "on_each_pair's_order": {"agree": 15, "disagree": 0}, "mean_difference": 0.0167, "mean_absolute_difference_as_percent_of_the_mean_size": 0.5, "mean_absolute_difference_in_changes_between_members_as_percent_of_their_mean_size": 4.3}, "r²SCAN-D4 against ωB97M-V": {"on_each_member's_sign": {"agree": 6, "disagree": 0}, "on_each_pair's_order": {"agree": 15, "disagree": 0}, "mean_difference": -0.0133, "mean_absolute_difference_as_percent_of_the_mean_size": 0.9, "mean_absolute_difference_in_changes_between_members_as_percent_of_their_mean_size": 8.0}, "B2GP-PLYP-D3(BJ) against ωB97M-V": {"on_each_member's_sign": {"agree": 6, "disagree": 0}, "on_each_pair's_order": {"agree": 15, "disagree": 0}, "mean_difference": 0.00667, "mean_absolute_difference_as_percent_of_the_mean_size": 0.3, "mean_absolute_difference_in_changes_between_members_as_percent_of_their_mean_size": 2.9}, "CCSD(T) against ωB97M-V": {"on_each_member's_sign": {"agree": 5, "disagree": 0}, "on_each_pair's_order": {"agree": 10, "disagree": 0}, "mean_difference": 0.164, "mean_absolute_difference_as_percent_of_the_mean_size": 1.5, "mean_absolute_difference_in_changes_between_members_as_percent_of_their_mean_size": 4.4}}}, {"quantity": "the threshold at 0 K of dissociative attachment, with the electron on what remains, in eV", "methods_and_checks": ["A threshold is the least energy that an electron has to bring for the parts at rest, with no barrier or resonance calculated, and a negative one means that the step gives out energy. Single points in PySCF, in a triple-zeta basis with diffuse functions (quadruple zeta for CCSD(T)), on ωB97X-D3(BJ) structures, with a shared spin–orbit shift and, unless the value is vertical, zero-point energy. A member may never have been made. Each ion has the lowest form that any start reached. Other isomers weren't searched for, and may lie lower. Thresholds of attachment aren't checked against measurements."], "members": [{"member": "e⁻ + SiH2(OiPr) → SiH(OiPr)⁻ + H (X = H)", "ωB97M-V": 1.89, "PBE0-D3(BJ)": 1.88, "r²SCAN-D4": 1.94, "B2GP-PLYP-D3(BJ)": 1.99, "CCSD(T)": 1.91}, {"member": "e⁻ + SiMe2(OiPr) → SiMe(OiPr)⁻ + CH3 (X = Me)", "ωB97M-V": 2.07, "PBE0-D3(BJ)": 2.1, "r²SCAN-D4": 1.98, "B2GP-PLYP-D3(BJ)": 2.11, "CCSD(T)": 2.04}, {"member": "e⁻ + SiF2(OiPr) → SiF(OiPr)⁻ + F (X = F)", "ωB97M-V": 4.4, "PBE0-D3(BJ)": 4.37, "r²SCAN-D4": 4.57, "B2GP-PLYP-D3(BJ)": 4.55, "CCSD(T)": 4.51}, {"member": "e⁻ + SiCl2(OiPr) → SiCl(OiPr)⁻ + Cl (X = Cl)", "ωB97M-V": 2.24, "PBE0-D3(BJ)": 2.31, "r²SCAN-D4": 2.42, "B2GP-PLYP-D3(BJ)": 2.3, "CCSD(T)": 2.22}, {"member": "e⁻ + Si(OMe)2(OiPr) → Si(OMe)(OiPr)⁻ + OCH3 (X = OMe, methoxo)", "ωB97M-V": 2.92, "PBE0-D3(BJ)": 2.86, "r²SCAN-D4": 2.91, "B2GP-PLYP-D3(BJ)": 3.13, "CCSD(T)": 3.06}], "agreement": {"margin": 0.05, "all methods": {"on_each_member's_sign": {"agree": 5, "disagree": 0}, "on_each_pair's_order": {"agree": 9, "disagree": 0, "too_close_to_tell": 1}}, "PBE0-D3(BJ) against ωB97M-V": {"on_each_member's_sign": {"agree": 5, "disagree": 0}, "on_each_pair's_order": {"agree": 10, "disagree": 0}, "mean_difference": 0.0, "mean_absolute_difference_as_percent_of_the_mean_size": 1.5, "mean_absolute_difference_in_changes_between_members_as_percent_of_their_mean_size": 5.5}, "r²SCAN-D4 against ωB97M-V": {"on_each_member's_sign": {"agree": 5, "disagree": 0}, "on_each_pair's_order": {"agree": 9, "disagree": 0, "too_close_to_tell": 1}, "mean_difference": 0.06, "mean_absolute_difference_as_percent_of_the_mean_size": 3.7, "mean_absolute_difference_in_changes_between_members_as_percent_of_their_mean_size": 12.3}, "B2GP-PLYP-D3(BJ) against ωB97M-V": {"on_each_member's_sign": {"agree": 5, "disagree": 0}, "on_each_pair's_order": {"agree": 10, "disagree": 0}, "mean_difference": 0.112, "mean_absolute_difference_as_percent_of_the_mean_size": 4.1, "mean_absolute_difference_in_changes_between_members_as_percent_of_their_mean_size": 7.3}, "CCSD(T) against ωB97M-V": {"on_each_member's_sign": {"agree": 5, "disagree": 0}, "on_each_pair's_order": {"agree": 10, "disagree": 0}, "mean_difference": 0.044, "mean_absolute_difference_as_percent_of_the_mean_size": 2.4, "mean_absolute_difference_in_changes_between_members_as_percent_of_their_mean_size": 8.0}}}]}